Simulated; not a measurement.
{"formula": "Ba2Pt3Ge5", "space_group": "Ibam", "property": "orbital make-up of the electronic states", "method": {"name": "r²SCAN, with Löwdin's projections of the states", "program": "our DFT code", "known_error": "In our tests on 61 crystals, our DFT code and VASP agreed within 0.05 eV on a centre and 1 point on a share nine times in ten, but another choice of orbitals often changes a share by 10 to 60% of itself, and typically moves a centre by 0.1 eV, or by 0.3 for an early metal's d and 0.7 for a metal's p."}, "notes": ["Our DFT code projects the states on free atoms' orbitals, made orthogonal by Löwdin's method, and our own script averages over energy, so counts and shares are approximate.", "A shell's centre is the mean energy of the middle 80% of its filled states, over all its element's atoms, and its marks are the means around their 10% and 90% points. Its count includes its share of the bonds, so a formally empty shell has one too.", "Energies are from the Fermi level, and states are counted down to −12 eV, or −17 for Ba 5p, Ge 4s and Ge 4p. A shell may have gaps between its marks, so its centre is a mean and needn't be a level. Weight in a distant band can pull a mark far out, and the centre too.", "Densities of states are of both spins, and are converged to about 5%, except beside narrow peaks and in dips. Those at the Fermi level are averaged over about 0.1 eV, so beside a steep edge they take in its tail.", "The rest of the states lies in shells that aren't named, such as most elements' outer s, or in no orbital, as between the atoms. Most metals' empty p shells aren't projected on, so their neighbours' counts and shares take in part of that weight.", "The empty d shell of Ba is projected on for the shares, and not for the counts.", "The d shell of Ba is wide enough to take in part of the neighbours' states, so its weight at the Fermi level can be too high.", "These states are calculated without spin–orbit coupling, which would split Ba 5p and Pt 5d."], "values": {"filled_shells": {"Ba 5p": {"electrons_per_atom": 6.0, "centre_eV": -13.23, "lower_mark_eV": -13.5, "upper_mark_eV": -11.3}, "Pt 5d": {"electrons_per_atom": 9.0, "centre_eV": -3.58, "lower_mark_eV": -5.3, "upper_mark_eV": -1.8}, "Ge 4s": {"electrons_per_atom": 1.6, "centre_eV": -8.5, "lower_mark_eV": -11.2, "upper_mark_eV": -2.5}, "Ge 4p": {"electrons_per_atom": 2.9, "centre_eV": -3.36, "lower_mark_eV": -8.0, "upper_mark_eV": -0.6}}, "states_at_the_fermi_level_per_eV_per_atom": 0.36, "mean_states_per_eV_per_atom_in_ranges_from_the_fermi_level": {"−1.5 to 0 eV": 0.47, "−0.3 to 0 eV": 0.38, "0 to 0.3 eV": 0.38, "0 to 1.5 eV": 0.33}, "shares_at_the_fermi_level_percent": {"Ge 4p": 44, "Pt 5d": 22, "Ba 5d": 18, "Ge 4s": 7, "the rest": 9}, "states_at_the_fermi_level_per_eV_per_atom_of_its_element": {"Ba 5d": 0.33, "Pt 5d": 0.26, "Ge 4s": 0.049, "Ge 4p": 0.32}}, "structure": {"cell": {"a": 10.412, "b": 12.726, "c": 6.393}, "sites": [["Ba", "8j", 0.2424, 0.3713, 0], ["Pt", "4a", 0, 0, 0.25], ["Pt", "8j", 0.113, 0.629, 0], ["Ge", "4b", 0.5, 0, 0.25], ["Ge", "8g", 0, 0.2466, 0.25], ["Ge", "8j", 0.1364, 0.1129, 0]], "relaxed_in": "r²SCAN", "starting_structure": "a calculated one from the Alexandria database"}, "ground_state": {"method": "r²SCAN", "program": "our DFT code", "energy_above_hull_meV_per_atom": 34, "magnetic_order": "none"}, "notes_on_the_results": {"notes": ["Within 1.5 eV of the Fermi level the density of states, per eV and atom and averaged over about 0.1 eV, is highest (0.58) at −1.05 eV. Within 1.5 eV of the Fermi level it is lowest (0.25) at +1.15 eV."]}, "run_times": {"this_property": ["Our DFT code, r²SCAN single point with density of states, 2 runs (20 atoms, 7×7×7 k-mesh, 12×12×12 k-mesh for the density of states): 1.8 to 2.1 min each on 16 vCPUs (AMD EPYC).", "Of these, the runs added for the analysis of the shells (methods run: r²SCAN) used 34 vCPU-minutes.", "Of these, the runs added for the analysis of the Fermi level (methods run: r²SCAN) used 29 vCPU-minutes.", "A calculation may also rest on runs that weren't added for it."]}}